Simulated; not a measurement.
{"formula": "La3AgO6", "space_group": "P2/m", "property": "point defect", "of": {"defect": "Zr on La's site", "site": ["La", "2n", 0.3854, 0.5, 0.2258]}, "method": {"name": "DD-RSH-CAM supercell at one k-point, with the atoms held where r²SCAN left them after a search in PBEsol, and corrected for its size", "program": "VASP 6.6.1, with our DFT code for the band gap and the permittivities, and pydefect 0.10.1 for the correction", "known_error": "Seventeen donors' levels were 0.19 eV from measured ones on average, but the six deeper than 0.1 eV were 0.4 off and the worst 1.7."}, "notes": ["VASP then ran DD-RSH-CAM on three of the defect's structures and on the perfect cell, with the atoms held. Those are the states that were stable in r²SCAN or might become so, with any other spin that lay lowest in PBEsol but that neither of the two could hold, and the hybrid hasn't tested any other charge. The valence-band top is the perfect cell's highest level, moved by r²SCAN's step from its k-point to the true top, and the gap of 3.4 eV is DD-RSH-CAM's by our DFT code. DD-RSH-CAM's share of exact exchange falls from 100% at short range to 19% at long range, which is the inverse of the crystal's electronic permittivity, and is half way between at 0.3 Å.", "Only the nearest neighbours are listed, so longer bonds may be left out.", "In our tests on nine oxides of Zn, Cd or main-group metals, DD-RSH-CAM's gap was always wider than the measured one, by 0.7 eV on average. So this gap may be too wide, and levels may lie nearer one edge or both than is given.", "The remaining notes are on the crystal's structure and ground state.", "In our tests on oxides and fluorides of Cu or Ag that is beyond divalent, the gap in r²SCAN was typically 45 to 65% narrower than HSE06's, which may itself be too wide."], "caution": "Some of these results are doubtful; see the notes after them.", "values": {"host_band_gap_eV": 3.43, "stable_charges": [1, 0], "further_charges_may_be_stable": true, "transition_levels": [{"charges": "+1/0", "above_valence_band_eV": 2.02, "below_conduction_band_eV": 1.41}]}, "structure": {"cell": {"a": 3.979, "b": 5.754, "c": 6.978, "beta": 104.16}, "sites": [["Ag", "1a", 0, 0, 0], ["La", "1c", 0, 0, 0.5], ["La", "2n", 0.3854, 0.5, 0.2258], ["O", "2l", 0.5, 0.2538, 0.5], ["O", "4o", 0.1375, 0.2487, 0.8332]], "relaxed_in": "r²SCAN", "starting_structure": "a calculated one, made by putting other elements into a structure from the Materials Project or the Crystallography Open Database and relaxing it with the learned potential PET-OMat"}, "ground_state": {"method": "r²SCAN", "program": "our DFT code", "energy_above_hull_meV_per_atom": 0, "magnetic_order": "none"}, "notes_on_the_results": {"notes": ["Charges from +1 to −1 were calculated, in a supercell of 60 atoms whose images lie 10.5 Å apart. There, at one mean-value k-point, away from Γ, VASP relaxed 13 defect structures with PBEsol, and then, with r²SCAN, the best at each charge that the defect held. A relaxation stops, often at its first step in the second functional, once it is predicted to gain under 4 meV more in the first or 8 meV in the second, and that gain is counted. One that runs out of steps may have up to 50 meV left. The size correction (after Kumagai and Oba) uses a static permittivity of 15 to 22 by axis. Of two sites it is on the one that is lowest at a charge of +1, by 0.81 eV in PBEsol. Its other charges were started only there, and on another site its levels may differ.", "As the Fermi level rises through the gap, the defect's charge goes from +1 to 0. (+1/0) lies 2.02 eV above the valence-band top and 1.41 eV below the conduction-band bottom. No negative state was found to be stable in the gap (but no starting structure put a second electron into the first one's distortion).", "Counting from the valence-band top, the study from r²SCAN's energies, in HSE06's gap of 2.5 eV, has (+1/0) at 1.61 eV. That puts (+1/0) 0.85 eV below HSE06's conduction-band bottom. That study's energy at a charge of 0 isn't plain r²SCAN's, whose self-interaction tends to spread a carrier. The trapped electron's energy is taken from its orbital, as calculated in the same structure without that carrier. Not all of that study's levels are settled.", "At a charge of +1, it has 6 O at 2.04 to 2.30 Å, where La had 6 O at 2.33 to 2.50 Å. At a charge of 0, with one unpaired electron and 59% of the atoms' spin on one Ag and one O, it has 6 O at 2.02 to 2.53 Å, where La had 6 O at 2.33 to 2.50 Å, and lies 0.3 Å off the site.", "At a charge of +1, DD-RSH-CAM leaves a force of 0.8 eV/Å, net of any in the perfect cell, on an atom, so that state might gain up to some tenths of an eV by relaxing. With self-interaction taken out, the study in r²SCAN traps an electron 0.85 eV from the conduction-band bottom, at a charge of 0. Methods can differ by half an eV or more on such a carrier, even on one structure.", "Where Zr has a partly filled d or f shell, its levels are less sure, since its structures and spins come from semilocal functionals, and a hybrid too can misplace such a shell. At a charge of −1 the extra electrons spread widely from each of the search's usual starting structures that settled in PBEsol, whose conduction band lies too low. So four distorted starting structures were relaxed again at a k-point where that band lies 0.06 eV higher. The lowest structure that kept those electrons localised gave no such state back at the usual k-point, with its atoms held. A DX centre isn't ruled out.", "The remaining notes are on the crystal's structure and ground state.", "The crystal's relaxation began in space group P-1 with 10 atoms in the primitive cell, and ended within 0.03 Å of the higher symmetry of space group P2/m."]}, "run_times": {"this_property": ["Our DFT code, r²SCAN DFPT permittivity and Born charges with their ground state (10 atoms, 90 k-points, further k-points of its own for the field's response): 28 s on 16 vCPUs (AMD EPYC).", "Our DFT code, RPA@r²SCAN dielectric matrix at one q-point with its ground state (10 atoms, 4 k-points, 646 empty bands, 150 eV screening cutoff): 9 s on 16 vCPUs (Intel Xeon).", "Our DFT code, DD-RSH-CAM single point (10 atoms, 108 k-points): 1.8 min on 16 vCPUs (Intel Xeon).", "Our DFT code, DD-RSH-CAM's screened stand-in single point with band energies (10 atoms, 108 k-points, bands at 4 k-points): 4.7 min on 16 vCPUs (Intel Xeon).", "Our DFT code, r²SCAN single point (10 atoms, 60 k-points): 18 s on 4 vCPUs (Intel Xeon).", "Our DFT code, r²SCAN single point (10 atoms, 256 k-points): 6 s on 16 vCPUs (AMD EPYC).", "Our DFT code, HSE06 single point with band energies (10 atoms, 108 k-points, bands at 4 k-points): 3.4 min on 16 vCPUs (Intel Xeon).", "Our DFT code, r²SCAN single point with band energies (10 atoms, 128 k-points, bands at 4 k-points): 22 s on 4 vCPUs (Intel Xeon).", "Our DFT code, r²SCAN DFPT Γ-point phonons, permittivity and Born charges with their ground state (10 atoms, 90 k-points, further k-points of its own for the field's response): 38 s on 16 vCPUs (AMD EPYC).", "pydefect, finite-size charge corrections, 21 runs: 2 to 5 s each on 4 vCPUs, summing to 59 s.", "Its runs, timed or not, include those on the perfect crystal, and the semilocal search for the defect's structures."]}}